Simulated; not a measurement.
{"formula": "V4Si4O13", "space_group": "P-1", "property": "relaxed structure and formation energy", "method": {"name": "r²SCAN+U (U = 1 eV on V)", "program": "dft", "known_error": "On oxides and halides with a U in our tests, it missed measured formation enthalpies by 0.03 eV per atom and volumes by 1% on average. Its competing phases and elements may have used any of our builds. Put on one zero, their energies agreed within 0.13 meV per atom in nine of ten, but about one magnetic run in fifty ended in another state."}, "notes": ["A learned potential took the relaxation's first steps, and DFT finished it. No distortion of lower symmetry was looked for, except any that an order of spins or orbitals brings, so the crystal may be unstable against one.", "The hull is built from a list of measured and predicted phases of these elements, in the same method. Most of those were relaxed by a learned potential and then loosely by DFT, which in a few left the potential's cell as it was.", "The energies of the metals with a U, and of O₂, F₂ and Cl₂, each have a shift that is fitted to measured formation enthalpies.", "A label such as V1 counts that element's sites, in the structure's order.", "The formation energy is relative to V's fitted energy, diamond Si and O₂'s fitted energy.", "Its gap is called direct or indirect in the zone of the magnetic cell, which is twice as large as the crystal's primitive cell and folds its bands.", "In our tests on oxides, the gap in r²SCAN with a U missed measured ones by 0.5 eV on average, and was about as often too wide as too narrow.", "r²SCAN+U can choose the wrong magnetic order, or give one to a crystal that really has none."], "caution": "Some of these results are doubtful; see the notes after them.", "values": {"formation_energy_eV_per_atom": -2.733, "energy_above_hull_meV_per_atom": 78, "band_gap_eV": 0.15, "gap_is_direct": false, "least_direct_gap_eV": 0.21, "density_g_per_cm3": 3.68, "volume_Å3_per_atom": 11.25, "magnetic_order": "antiferromagnetic", "kind_of_order_is_decided_in_this_method": true, "net_moment_μB_per_formula_unit": 0.0, "dimensions_of_bonding": 3, "is_polar": false, "nearest_neighbours_Å": {"Si–O": 1.58, "V–O": 1.95}, "neighbours": {"V1": "6 O at 2.05 to 2.24 Å [VO₆ octahedron, angles 74 to 111°]", "V2": "6 O at 1.96 to 2.15 Å [VO₆ octahedron, angles 75 to 113°]", "V3": "6 O at 1.95 to 2.25 Å [VO₆ octahedron, uneven bonds, angles 77 to 106°]", "V4": "7 O (6 at 2.12 to 2.47 and 1 at 2.81 Å) and 1 Si at 2.78 Å", "Si1, Si2 and Si4": "4 O at 1.58 to 1.64 Å [SiO₄ tetrahedron, angles 101 to 117°]", "Si3": "4 O (2 at 1.63 and 2 at 1.66 Å) [SiO₄ tetrahedron, angles 97 to 116°]", "O1, O5, O6, O7, O8 and O13": "1 Si at 1.61 to 1.66 Å and 2 V at 1.95 to 2.20 Å", "O2 and O12": "2 Si at 1.60 to 1.62 Å (132 to 133° apart)", "O3": "1 Si at 1.63 Å and 3 V (1 at 2.04, 1 at 2.15 and 1 at 2.47 Å)", "O4, O10 and O11": "1 Si at 1.63 to 1.64 Å and 3 V at 2.08 to 2.40 Å", "O9": "2 Si at 1.58 Å (152° apart) and 1 V at 2.81 Å"}, "shortest_distances_of_other_pairs_Å": {"V–Si": 2.68, "Si–Si": 2.94, "V–V": 3.11}, "lowest_mixture_of_other_formulas": [{"formula": "V2SiO5", "space_group": "Fddd", "share_of_atoms": 0.381, "formation_energy_eV_per_atom": -2.754, "structure_is_from": "Alexandria"}, {"formula": "V2SiO4", "space_group": "Fd-3m", "share_of_atoms": 0.333, "formation_energy_eV_per_atom": -2.609, "structure_is_from": "the Materials Project"}, {"formula": "SiO2", "space_group": "P3_221", "share_of_atoms": 0.286, "formation_energy_eV_per_atom": -3.12, "structure_is_from": "the Materials Project"}], "energy_above_that_mixture_meV_per_atom": 78}, "structure": {"cell": {"a": 6.806, "b": 7.714, "c": 9.962, "alpha": 68.47, "beta": 80.29, "gamma": 77.39}, "sites": [["V", "2i", 0.0787, 0.1952, 0.4881], ["V", "2i", 0.0703, 0.5506, 0.1263], ["V", "2i", 0.4183, 0.8035, 0.5105], ["V", "2i", 0.4188, 0.4589, 0.8799], ["Si", "2i", 0.118, 0.8534, 0.7899], ["Si", "2i", 0.2319, 0.8403, 0.2217], ["Si", "2i", 0.2321, 0.4186, 0.6682], ["Si", "2i", 0.432, 0.149, 0.2074], ["O", "2i", 0.001, 0.534, 0.6516], ["O", "2i", 0.021, 0.9745, 0.1687], ["O", "2i", 0.0746, 0.643, 0.8942], ["O", "2i", 0.1262, 0.8947, 0.6162], ["O", "2i", 0.206, 0.317, 0.8476], ["O", "2i", 0.2167, 0.7634, 0.3969], ["O", "2i", 0.2816, 0.6857, 0.1426], ["O", "2i", 0.3054, 0.2717, 0.5796], ["O", "2i", 0.3334, 0.8496, 0.8313], ["O", "2i", 0.3383, 0.364, 0.1108], ["O", "2i", 0.3795, 0.1011, 0.3829], ["O", "2i", 0.3948, -0.0172, 0.1598], ["O", "2i", 0.3994, 0.5531, 0.6537]], "relaxed_in": "r²SCAN+U (U = 1 eV on V)", "before_relaxation": {"source": "a calculated one from the Materials Project", "space_group": "P-1", "cell": {"a": 6.961, "b": 7.83, "c": 10.115, "alpha": 67.73, "beta": 79.87, "gamma": 77.61}, "sites": [["V", "2i", 0.0758, 0.1963, 0.4875], ["V", "2i", 0.0766, 0.5558, 0.1257], ["V", "2i", 0.4196, 0.8015, 0.5079], ["V", "2i", 0.4227, 0.4489, 0.8781], ["Si", "2i", 0.1218, 0.8471, 0.7887], ["Si", "2i", 0.2283, 0.8548, 0.2174], ["Si", "2i", 0.2343, 0.4107, 0.6742], ["Si", "2i", 0.4325, 0.1569, 0.2091], ["O", "2i", 0.0052, 0.5314, 0.6602], ["O", "2i", 0.0186, 0.9854, 0.1681], ["O", "2i", 0.0841, 0.6344, 0.897], ["O", "2i", 0.1285, 0.8905, 0.6152], ["O", "2i", 0.2141, 0.3021, 0.85], ["O", "2i", 0.219, 0.7692, 0.3926], ["O", "2i", 0.2769, 0.6997, 0.1399], ["O", "2i", 0.3063, 0.2749, 0.5784], ["O", "2i", 0.3339, 0.8551, 0.8228], ["O", "2i", 0.3505, 0.3748, 0.1118], ["O", "2i", 0.3775, 0.1032, 0.3853], ["O", "2i", 0.3866, 0.0008, 0.156], ["O", "2i", 0.398, 0.5511, 0.6508]]}}, "notes_on_the_results": {"notes": ["Through their 6 O, V1 and V3 each share edges with 4 V, and corners with 1 V (V–O–V 124 to 129°) and 6 Si. Through its 6 O, V2 shares edges with 4 V and 1 Si, and corners with 1 V (V–O–V 124°) and 4 Si. Through its 7 O, V4 shares edges with 4 V and 3 Si, and corners with 1 V and 2 Si. Through their 4 O, Si1 and Si4 each share an edge with 1 V, and corners with 5 V and 2 Si (Si–O–Si 132 to 152°). Through its 4 O, Si2 shares corners with 4 V and 2 Si (Si–O–Si 132 to 133°). Through its 4 O, Si3 shares edges with 2 V, and corners with 4 V.", "No other structure of this formula was found to lie lower.", "Occupations of the d shells' natural orbitals, out of 1 for each spin, with U = 1 eV on V: V1, majority 0.98, 0.96, 0.90, 0.16, 0.13 and minority 0.13, 0.11, 0.04, 0.03 × 2; V2, majority 0.99 × 2, 0.26, 0.22, 0.15 and minority 0.21, 0.19, 0.09, 0.07, 0.05; V3, majority 0.99 × 2, 0.32, 0.24, 0.18 and minority 0.18, 0.16, 0.08, 0.05, 0.04; V4, majority 0.98, 0.97, 0.94, 0.15, 0.12 and minority 0.12, 0.10, 0.05, 0.03 × 2.", "The electrons with a U may settle in several states, and this is the lowest that a search found in this cell."]}, "run_times": {"relaxation_and_ground_state": ["The learned potential PET-OMat, first guess at the structure, which DFT may not use (42 atoms): 17 s on 4 vCPUs (AMD EPYC).", "r²SCAN+U single point, 2 runs (42 atoms, 24 k-points, spin-polarised): 1.8 to 2.3 min each on 4 vCPUs (Intel Xeon).", "r²SCAN+U single point, 65 runs: from 19 s (84 atoms, 9 k-points, spin-polarised, light settings) to 8.2 min (84 atoms, 112 k-points, spin-polarised) on 16 vCPUs, summing to 99 min.", "r²SCAN+U search for the lowest filling of the orbitals (42 atoms, 8 k-points, spin-polarised, light settings): 6.8 min on 4 vCPUs (AMD EPYC 9R45).", "r²SCAN+U search for the lowest filling of the orbitals (84 atoms, 4 k-points, spin-polarised, light settings): 64 s on 16 vCPUs (AMD EPYC).", "r²SCAN+U relaxation, 2 runs (42 atoms, spin-polarised): 6 s (90 k-points, 2 steps) and 7 s (48 k-points, 8 steps) on one H100 GPU.", "r²SCAN+U relaxation, 5 runs (spin-polarised): from 2.8 min (84 atoms, 24 k-points, 9 steps) to 5.6 min (42 atoms, 48 k-points, 9 steps) on 16 vCPUs (AMD EPYC), summing to 21 min.", "r²SCAN+U single point with band energies, 2 runs (84 atoms, 112 k-points, spin-polarised): 6.3 min (bands at 45 k-points) and 8.1 min (bands at 102 k-points) on 16 vCPUs (AMD EPYC).", "Together these used 37 vCPU-hours and 13 s of an H100."]}}